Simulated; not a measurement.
{"formula": "K2SrTa2O7", "space_group": "I4/mmm", "property": "electronic permittivity and Born charges", "method": {"name": "HSE06 perturbation theory, with the ions held, on the structure from r²SCAN", "program": "dft", "known_error": "In our tests of HSE06 on 19 crystals without moments, the electronic permittivity was typically 2% from the measured one, and at worst 35% too low."}, "notes": ["The indices and the reflectance, at normal incidence, hold well below the gap and above the vibrations, and the polarisability is by Clausius and Mossotti's relation. A single permittivity is a mean over directions, and the single index and the reflectance follow from the mean electronic permittivity. The principal indices are listed lowest first, and the birefringence is their spread.", "Tensors have x along a and y in the plane of a and b, and a Born tensor is that of the atom at its site's listed position, with a row for each direction of the field. An element's sites are numbered in the structure's order.", "The structure's stability wasn't tested in HSE06.", "The values leave out spin–orbit coupling.", "The remaining notes are on the crystal's structure and ground state.", "The gap in r²SCAN is typically 20 to 30% too narrow, by our tests."], "values": {"electronic_permittivity": 3.61, "refractive_index": 1.9, "principal_refractive_indices": [1.843, 1.926, 1.926], "birefringence": 0.083, "reflectance_below_the_gap": 0.096, "electronic_polarisability_Å3_per_formula_unit": 19.1, "electronic_permittivity_tensor": [[3.71, 0, 0], [0, 3.71, 0], [0, 0, 3.4]], "born_charges_e": [{"site": "K", "mean": 1.25, "tensor": [[1.14, 0, 0], [0, 1.14, 0], [0, 0, 1.48]]}, {"site": "Sr", "mean": 2.35, "tensor": [[2.55, 0, 0], [0, 2.55, 0], [0, 0, 1.95]]}, {"site": "Ta", "mean": 6.74, "tensor": [[7.34, 0, 0], [0, 7.34, 0], [0, 0, 5.53]]}, {"site": "O1", "mean": -2.64, "tensor": [[-2.01, 0, 0], [0, -2.01, 0], [0, 0, -3.89]]}, {"site": "O2", "mean": -2.16, "tensor": [[-1.48, 0, 0], [0, -1.48, 0], [0, 0, -3.53]]}, {"site": "O3", "mean": -2.84, "tensor": [[-5.55, 0, 0], [0, -1.72, 0], [0, 0, -1.26]]}]}, "structure": {"cell": {"a": 3.979, "c": 21.774}, "sites": [["K", "4e", 0, 0, 0.1932], ["Sr", "2a", 0, 0, 0], ["Ta", "4e", 0, 0, 0.4033], ["O", "2b", 0, 0, 0.5], ["O", "4e", 0, 0, 0.3183], ["O", "8g", 0, 0.5, 0.0877]], "relaxed_in": "r²SCAN", "starting_structure": "a measured one from the Crystallography Open Database"}, "ground_state": {"method": "r²SCAN", "program": "dft", "energy_above_hull_meV_per_atom": 0, "magnetic_order": "none"}, "run_times": {"this_property": ["HSE06 single point (12 atoms, 25 k-points): 9 s on 16 vCPUs (AMD EPYC).", "HSE06 DFPT permittivity and Born charges with their ground state (12 atoms, 25 k-points): 1.9 min on 16 vCPUs (AMD EPYC).", "Together these used 33 vCPU-minutes."]}}